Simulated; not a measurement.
{"formula": "Ca4PSe2Br", "space_group": "P2/m", "property": "spin–orbit splittings at the band edges", "method": {"name": "r²SCAN with spin–orbit coupling", "program": "dft", "known_error": "In our tests on 11 semiconductors with no atom heavier than tellurium, r²SCAN's split-off energies were typically 5% under the measured ones (in Carrier and Wei, arXiv:cond-mat/0403409), while its gaps are usually too narrow, and its spin splittings have had only one test against measurement (Sakano et al., arXiv:1205.3005)."}, "notes": ["The bands, and so the gap, were made self-consistent with spin–orbit coupling, with no atom moved.", "The crystal has an inversion, which with time reversal keeps every level twofold, so no band's spins are split.", "The remaining notes are on the crystal's structure and ground state.", "The gap in r²SCAN+rVV10 is typically 20 to 30% too narrow, by our tests."], "structure": {"cell": {"a": 7.212, "b": 4.195, "c": 7.234, "beta": 108.8}, "sites": [["Ca", "2m", 0.2574, 0, 0.7741], ["Ca", "2n", 0.242, 0.5, 0.2309], ["P", "1a", 0, 0, 0], ["Se", "1e", 0.5, 0.5, 0], ["Se", "1g", 0.5, 0, 0.5], ["Br", "1f", 0, 0.5, 0.5]], "relaxed_in": "r²SCAN+rVV10", "starting_structure": "a calculated one from the Alexandria database"}, "values": {"r²SCAN_gap_without_the_coupling_eV": 1.19, "r²SCAN_gap_with_the_coupling_eV": 1.18, "valence_top_at": "Γ", "conduction_bottom_at": "Γ", "valence_spin_splitting_meV": 0, "valence_spin_splitting_coefficient_α_eV_Å": 0, "conduction_spin_splitting_meV": 0, "conduction_spin_splitting_coefficient_α_eV_Å": 0}, "ground_state": {"method": "r²SCAN+rVV10", "program": "dft", "energy_above_hull_meV_per_atom": 34, "magnetic_order": "none"}, "notes_on_the_results": {"notes": ["Without the coupling, neither edge is a threefold level that lies clear of the other bands, so no split-off energy is given."]}, "run_times": {"this_property": ["r²SCAN single point, 2 runs (8 atoms): 7 s (48 k-points) and 19 s (200 k-points) on 4 vCPUs (Intel Xeon).", "r²SCAN single point with band energies, 2 runs (8 atoms, 48 k-points): 9 s (bands at 5 k-points) and 20 s (bands at 114 k-points) on 4 vCPUs (Intel Xeon).", "r²SCAN+SOC single point with band energies (8 atoms, 48 k-points, with a search for the band edges over many further k-points): 9 s on 16 vCPUs (Intel Xeon).", "Together these used 6.1 vCPU-minutes."]}}